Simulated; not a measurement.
{"formula": "BaAgCu2F8", "space_group": "I-4", "property": "relaxed structure and formation energy", "method": {"name": "r²SCAN+U (U = 3 eV on Cu)", "program": "dft", "known_error": "On oxides, oxysalts and halides of mono- and divalent Cu in our tests, each left out of the fit of its elements' energies, it missed measured formation enthalpies by 0.02 eV per atom on average. Its competing phases and elements may have used any of our builds. Put on one zero, their energies agreed within 0.13 meV per atom in nine of ten, but about one magnetic run in fifty ended in another state."}, "notes": ["A learned potential took the relaxation's first steps, and DFT finished it. No distortion of lower symmetry was looked for, except any that an order of spins or orbitals brings, so the crystal may be unstable against one.", "The hull is built from a list of measured and predicted phases of these elements, in the same method. Most of those were relaxed by a learned potential and then loosely by DFT, which in a few left the potential's cell as it was.", "The energies of the metals with a U, and of O₂, F₂ and Cl₂, each have a shift that is fitted to measured formation enthalpies.", "A label such as Cu1 counts that element's sites, in the structure's order.", "The formation energy is relative to fcc Ag, bcc Ba, Cu's fitted energy and F₂'s fitted energy.", "Our list of phases has no other structure of this formula, so none was compared.", "r²SCAN+U can choose the wrong magnetic order, or give one to a crystal that really has none."], "caution": "Some of these results are doubtful; see the notes after them.", "values": {"formation_energy_eV_per_atom": -2.22, "energy_above_hull_meV_per_atom": 125, "band_gap_eV": 0.0, "states_at_fermi_level_per_eV_per_atom": 0.35, "unenhanced_sommerfeld_coefficient_mJ_per_K2_per_mol_of_atoms": 0.83, "density_g_per_cm3": 5.42, "volume_Å3_per_atom": 13.4, "magnetic_order": "ferrimagnetic", "kind_of_order_is_decided_in_this_method": false, "net_moment_μB_per_formula_unit": 1.0, "dimensions_of_bonding": 3, "is_polar": false, "nearest_neighbours_Å": {"Cu–F": 1.81, "Ag–F": 2.29, "Ba–F": 2.68}, "neighbours": {"Ag": "8 F (4 at 2.29 and 4 at 2.63 Å)", "Ba": "8 F (4 at 2.68 and 4 at 2.77 Å) [4 more F at 3.46 Å]", "Cu1": "4 F at 1.90 Å [CuF₄ square]", "Cu2": "4 F at 1.81 Å [CuF₄ square]", "F1": "1 Cu at 1.81 Å, 1 Ag at 2.63 Å and 1 Ba at 2.68 Å", "F2": "1 Cu at 1.90 Å, 1 Ag at 2.29 Å (Cu–F–Ag 150°) and 1 Ba at 2.77 Å"}, "shortest_distances_of_other_pairs_Å": {"Ag–Ba": 3.77, "Ag–Cu": 3.77, "Ba–Cu": 3.77, "Cu–Cu": 3.77}, "lowest_mixture_of_other_formulas": [{"formula": "Ba6Cu11F34", "space_group": "P-1", "share_of_atoms": 0.531, "formation_energy_eV_per_atom": -2.725, "structure_is_from": "the Materials Project"}, {"formula": "AgF2", "space_group": "Pbca", "share_of_atoms": 0.25, "formation_energy_eV_per_atom": -1.342, "structure_is_from": "the Materials Project"}, {"formula": "Ba2Cu5F14", "space_group": "C2/c", "share_of_atoms": 0.219, "formation_energy_eV_per_atom": -2.567, "structure_is_from": "the Materials Project"}], "energy_above_that_mixture_meV_per_atom": 125}, "structure": {"cell": {"a": 5.724, "c": 9.81}, "sites": [["Ag", "2a", 0, 0, 0], ["Ba", "2c", 0, 0.5, 0.25], ["Cu", "2b", 0, 0, 0.5], ["Cu", "2d", 0, 0.5, 0.75], ["F", "8g", 0.0731, 0.1925, 0.7602], ["F", "8g", 0.1598, 0.7095, 0.4867]], "relaxed_in": "r²SCAN+U (U = 3 eV on Cu)", "before_relaxation": {"source": "a calculated one from the Alexandria database", "space_group": "I-4", "cell": {"a": 5.808, "c": 10.262}, "sites": [["Ag", "2a", 0, 0, 0], ["Ba", "2c", 0, 0.5, 0.25], ["Cu", "2b", 0, 0, 0.5], ["Cu", "2d", 0, 0.5, 0.75], ["F", "8g", 0.0777, 0.1966, 0.7656], ["F", "8g", 0.1493, 0.7118, 0.4816]]}}, "notes_on_the_results": {"notes": ["The states at the Fermi level are averaged over about 0.1 eV. Its bands overlap so little that this average may be what gives it most of them, so they and the Sommerfeld coefficient are only rough.", "Through its 8 F, Ag shares edges with 4 Ba, and corners with 8 Cu. Through its 8 F, Ba shares edges with 4 Ag, and corners with 8 Cu. Through its 4 F, each Cu shares corners with 4 Ag and 4 Ba.", "The magnetic order is undecided, since the lowest states are too close to rank with confidence.", "Occupations of the d shells' natural orbitals, out of 1 for each spin, with U = 3 eV on Cu: Cu1, majority 1.00 × 2, 0.99, 0.98, 0.97 and minority 1.00 × 2, 0.99, 0.98, 0.26; Cu2, majority 0.99 × 3, 0.98, 0.85 and minority 1.00 × 2, 0.99, 0.98, 0.33.", "The electrons with a U may settle in several states, and this is the lowest that a search found in this cell.", "Any gap is under 0.05 eV, as the valence and conduction bands touch or nearly do.", "The crystal comes out as a metal with its U, which suits insulators: a U favours moments, and an order of charges or orbitals that would open a gap can be missed."]}, "run_times": {"relaxation_and_ground_state": ["The learned potential PET-MAD, first guess at the structure, which DFT may not use (12 atoms): 13 s on 4 vCPUs (AMD EPYC).", "r²SCAN+U single point, 9 runs (12 atoms): from 11 s (32 k-points, spin-polarised, light settings) to 31 s (6×6×6 k-mesh, spin-polarised, light settings) on 4 vCPUs (AMD EPYC), summing to 3.0 min.", "r²SCAN+U single point, 9 runs (spin-polarised): from 20 s (24 atoms, 100 k-points, light settings) to 56 s (24 atoms, 288 k-points) on 16 vCPUs (AMD EPYC), summing to 5.5 min.", "r²SCAN+U search for the lowest filling of the orbitals, 2 runs (12 atoms, 16 k-points, spin-polarised, light settings): 15 to 36 s each on 4 vCPUs (AMD EPYC).", "r²SCAN+U relaxation (12 atoms, 245 k-points, spin-polarised, 7 steps): 25 s on 16 vCPUs (AMD EPYC).", "r²SCAN+U single point (12 atoms, 6×6×6 k-mesh, spin-polarised, light settings): 52 s on 4 vCPUs (AMD EPYC).", "r²SCAN+U single point (24 atoms, 100 k-points, spin-polarised, light settings): 38 s on 16 vCPUs (AMD EPYC).", "r²SCAN+U single point with band energies, 2 runs (12 atoms, 576 k-points, spin-polarised): 35 s (bands at 16 k-points) and 58 s (bands at 242 k-points) on 16 vCPUs (AMD EPYC).", "Together these used 2.5 vCPU-hours."]}}